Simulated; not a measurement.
{"formula": "Mg2MnF6", "space_group": "P-31m", "property": "electric field gradients and quadrupole couplings", "method": {"name": "r²SCAN+U (U = 1.7 eV on Mn)", "program": "dft", "known_error": "In our tests on 74 crystals, none a known magnet or with a U, 83 quadrupole couplings lay typically 10% from the measured ones, but small ones can be far off, and in four salts with nearly degenerate d orbitals Fe's Mössbauer splittings were mostly 1.6 to 3 times too large."}, "notes": ["The gradients are for atoms at rest. Vzz is the tensor's principal value of largest size. A coupling is the size of eQVzz/h, for the isotope's tabulated quadrupole moment Q (Stone, IAEA, INDC(NDS)-0833, 2021).", "The gradients are those of the magnetic state, whose order, uneven filling of the orbitals or slight distortion can give a site a gradient or an asymmetry that the structure's symmetry forbids. Where it makes a site's atoms differ, the largest is given. An NQR line leaves out the hyperfine field of that order, which would split it.", "The remaining notes are on the crystal's structure and ground state.", "In our tests on five chlorides and bromides, the gap in r²SCAN with a U was up to 1.5 eV too narrow. We have tested no fluoride, whose gap may be several eV too narrow.", "r²SCAN+U can choose the wrong magnetic order, or give one to a crystal that really has none."], "caution": "The crystal's structure or ground state is in some doubt; see the notes after the results.", "values": {"sites": {"Mg": {"Vzz_1e21_V_per_m2": 0.53, "asymmetry": 0.0, "isotope": "25Mg", "quadrupole_coupling_size_MHz": 2.56, "highest_NQR_line_MHz": 0.767}, "Mn": {"Vzz_1e21_V_per_m2": 0.25, "asymmetry": 0.0, "Vzz_axis": "along c", "isotope": "55Mn", "quadrupole_coupling_size_MHz": 2.02, "highest_NQR_line_MHz": 0.607}, "F": {"Vzz_1e21_V_per_m2": -5.15, "asymmetry": 0.78}}}, "structure": {"cell": {"a": 5.127, "c": 4.545}, "sites": [["Mg", "2c", "1/3", "2/3", 0], ["Mn", "1b", 0, 0, 0.5], ["F", "6k", 0.3454, 0, 0.2315]], "relaxed_in": "r²SCAN+U (U = 1.7 eV on Mn)", "starting_structure": "a calculated one from the Alexandria database"}, "ground_state": {"method": "r²SCAN+U", "program": "dft", "energy_above_hull_meV_per_atom": 23, "magnetic_order": "antiferromagnetic", "kind_of_order_is_decided_in_this_method": false}, "notes_on_the_results": {"notes": ["By Löwdin's projections, Mn's d orbitals hold 5.17 electrons, and dxy + dx²−y² − (dxz + dyz)/2 − dz² is 0.00, with z along the axis of Vzz. These counts move charge from anions to cations, so they compare only between sites with like neighbours, and to about 0.03 electron. A positive imbalance makes Vzz more positive, but uneven p orbitals, which aren't counted, often outweigh it.", "The remaining notes are on the crystal's structure and ground state.", "The magnetic order is undecided, since the lowest states are too close to rank with confidence.", "The gap depends on the order: in r²SCAN+U and on the same k-points, another state, with a net moment of 5.0 μB per formula unit, has a gap that is 0.42 eV narrower."]}, "run_times": {"this_property": ["r²SCAN+U single point with electric field gradients (18 atoms, 256 k-points, spin-polarised): 10 s on 16 vCPUs (AMD EPYC).", "r²SCAN+U single point (18 atoms, 256 k-points, spin-polarised): 12 s on 16 vCPUs (AMD EPYC).", "Together these used 5.9 vCPU-minutes."]}}